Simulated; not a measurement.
{"formula": "Zr2Nb4Ge3C3", "space_group": "C2/c", "property": "Bader charges", "method": {"name": "r²SCAN, with Bader's analysis of the density", "program": "our DFT code", "known_error": "In our tests on over 100 crystals, our DFT code's and VASP's mean charges of an element differed by 0.01 e in the median, and by about 0.3 e at most, in perchlorates, where our DFT code's match a calculation with all the electrons."}, "notes": ["A Bader charge is not an oxidation state: in a salt it's usually smaller, and in an alloy it also counts how the atoms share the space.", "Our own script averages the atoms' charges, and gives any maximum of the density on a bond between two like atoms of a non-metal or metalloid to those atoms.", "Electrons between the atoms, as in an electride, count as an atom's unless the density has a maximum there."], "values": {"mean_charges_e": {"Zr": 1.69, "Nb": 1.35, "Ge": -0.98, "C": -1.94}, "mean_basin_volumes_Å3": {"Zr": 13.0, "Nb": 13.4, "Ge": 21.1, "C": 12.3}}, "structure": {"cell": {"a": 9.737, "b": 5.632, "c": 13.525, "beta": 104.02}, "sites": [["Zr", "8f", 0.0478, 0.0817, 0.8987], ["Nb", "8f", 0.1132, 0.414, 0.0885], ["Nb", "8f", 0.2216, 0.4182, 0.4114], ["Ge", "4e", 0, 0.5497, 0.25], ["Ge", "8f", 0.1832, 0.0995, 0.2507], ["C", "4c", 0.25, 0.25, 0], ["C", "8f", 0.0838, 0.2514, 0.4999]], "relaxed_in": "r²SCAN", "starting_structure": "a calculated one from the Open Quantum Materials Database"}, "ground_state": {"method": "r²SCAN", "program": "our DFT code", "energy_above_hull_meV_per_atom": 37, "magnetic_order": "none"}, "run_times": {"this_property": ["Our DFT code, r²SCAN single point with Bader charges (24 atoms, 240 k-points): 44 s on 16 vCPUs (Intel Xeon)."]}}